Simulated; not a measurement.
{"formula": "V5RuSi2", "space_group": "P-4m2", "property": "electron–phonon coupling and superconductivity", "method": {"name": "Harmonic phonons and their coupling to the electrons by linear response in r²SCAN, without spin–orbit coupling, and then the isotropic Eliashberg equations, with an assumed μ* of 0.13, the conventional value (arXiv:cond-mat/9604124), which we take at the phonons' root mean square energy", "program": "dft", "known_error": "In our tests on 39 superconductors it gave 0.3 to 5.5 times the measured transition temperature, and typically 1.3 times, on 20 its λ was typically 1.5 times the value inferred from experiment, and a few metals that hardly superconduct, or don't, got transitions of up to 12 K."}, "notes": ["The mesh of phonons stands for a supercell 14 Å wide. The electrons' smearing of 0.4 eV, with which the phonons were calculated, can hide a weak charge-density wave. For the sums over the Fermi surface, the phonons and their coupling were interpolated onto a much denser mesh.", "In our test, V and two compounds of Ni got three to five times their measured transitions, and other crystals that are rich in V, Cr or Ni may too.", "Our own script gets the gap at 0 K, which is Δ and not 2Δ, from the isotropic transition by Mitrović's fit, the coherence length from that gap, and the penetration depth from λ and the plasma energy, as means over directions for a crystal without defects."], "caution": "Some of these results are doubtful; see the notes after them.", "structure": {"cell": {"a": 4.644, "c": 4.706}, "sites": [["V", "1a", 0, 0, 0], ["V", "4k", 0.2514, 0.5, 0.2488], ["Ru", "1d", 0, 0, 0.5], ["Si", "2g", 0, 0.5, 0.7579]], "relaxed_in": "r²SCAN", "starting_structure": "a guess, made by putting other elements into another crystal's structure, and relaxing or resizing it with learned potentials"}, "values": {"electron_phonon_coupling_lambda": 0.41, "lambda_by_the_element_that_moves": {"V": 0.3, "Ru": 0.05, "Si": 0.06}, "three_lowest_branches_share_of_lambda_percent": 10, "most_strongly_coupled_share_of_the_zone_that_gives_half_of_lambda_percent": 36, "superconducting_temperature_K": 0.76, "superconducting_temperature_at_other_mu_star_K": {"0.10": 1.7, "0.16": 0.26}, "superconducting_temperature_anisotropic_K": 0.79, "superconducting_temperature_by_mcmillans_formula_K": 0.84, "superconducting_temperature_by_allen_and_dynes_formula_K": 0.85, "superconducting_gap_meV": 0.12, "london_penetration_depth_nm": 78, "coherence_length_nm": 390, "sommerfeld_coefficient_with_phonon_enhancement_mJ_per_K2_per_mol_of_formula_units": 13, "states_of_both_spins_at_fermi_level_per_eV_per_atom": 0.48, "plasma_energy_eV": 3.0, "root_mean_square_fermi_speed_1e6_m_per_s": 0.3, "coupling_weighted_logarithmic_mean_phonon_energy_meV": 30, "coupling_weighted_root_mean_square_phonon_energy_meV": 32, "lambda_times_mean_square_phonon_energy_meV2": 430, "phonon_energy_below_which_half_of_lambda_lies_meV": 32, "highest_phonon_energy_meV": 51}, "ground_state": {"method": "r²SCAN", "program": "dft", "energy_above_hull_meV_per_atom": 0, "magnetic_order": "none"}, "notes_on_the_results": {"notes": ["The anisotropic transition temperature is from equations that let the gap vary over the Fermi surface, and follow the density of states away from the Fermi level. At a quarter of that temperature, the middle 90% of the states at the Fermi level have gaps of 0.089 to 0.144 meV, a spread of 47% of their mean. With a transition under 1 K, that spread is unsure, and isn't among the values.", "With an eighth of the points on the mesh for the Fermi surface, λ comes out within 1%, and the transition within 0.1 K. The full mesh's density of states is within 3% of the converged one. The phonons' own mesh wasn't refined. The phonons were calculated directly at none of the wavevectors that would double the primitive cell, so an instability there could be missed."]}, "run_times": {"this_property": ["r²SCAN single point, 2 runs (8 atoms): 6 s (5×5×5 k-mesh) and 19 s (864 k-points) on 4 vCPUs (Intel Xeon).", "r²SCAN relaxation (8 atoms, 360 k-points, 3 steps): 15 s on 4 vCPUs (Intel Xeon).", "r²SCAN DFPT electron–phonon coupling with its ground state, Boltzmann resistivity and Eliashberg equations (8 atoms, 6×6×6 k-mesh, 3×3×3 q-mesh, 18×18×18 fine k- and q-mesh): 8.3 min on 60 vCPUs (Intel Xeon).", "Together these used 8.3 vCPU-hours."]}}